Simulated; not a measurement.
{"fragment": "Ti(HCl)Cp(NH)Cl", "formula": "TiC5H7NCl2", "abbreviations": {"Cp": "cyclopentadienyl, C5H5"}, "face": "TiN(100)", "about": "Part of a network of reactions for the thermal atomic layer deposition of TiN on itself. The slab was cut from the crystal at rev-vdW-DF2's lattice (a = 4.230 Å), and is 6.4 Å thick, with its lowest 50% of atoms held and N and Ti outermost. In rev-vdW-DF2 it had the lowest surface energy of 6 endings with the film's own formula, of 6 low-index faces that aren't polar, each in its smallest cell. In rev-vdW-DF2's tests of this slab with Cl, CO and an adatom, a finer k-mesh than the energies' moved an energy of adsorption by up to 0.03 eV (1.4%), a wider cell (where the site was the same) by 0.010 eV (0.5%), and more held layers by 0.12 eV (6.2%), where the percentages are of those energies' mean size. Its low work function can bring the program's warning of density in the vacuum, but 7.5 Å more vacuum moved the energies of NH₃, NH₂ and Br by under 0.001 eV (0.1% of their binding). Vibrations are taken on a rigid slab, so by the reduced mass the stretch of a bond to one of its N, other than H's, can be a quarter or more too low.", "method": "Plane-wave PAW DFT. rev-vdW-DF2 made the structures and vibrations, from starts that learned potentials proposed, and r²SCAN+rVV10, optB88-vdW and RPBE are single points on those structures. optB88-vdW is close kin to rev-vdW-DF2, so their agreement shows little, and RPBE has no dispersion, so it binds large fragments too weakly. A star marks what is adsorbed. Each fragment is alone in its cell on a clean face, where a film that grows is crowded and rough. Energies are electronic, with no zero-point energy unless they say so. The slab is Ti48N48, with its lowest 48 atoms held, in a cell of 1.07 nm² by 25 Å, with a dipole correction. Its k-mesh is 2×2 shifted for structures and 3×3 for energies, which are extrapolated from a Gaussian smearing of 0.2 eV. Each energy had a search for lower electronic states. rev-vdW-DF2's also tested for a magnet, and the other methods have spin only where it found one. Free molecules and solids were relaxed in rev-vdW-DF2 too, in cells and meshes of their own, and each method has one cutoff for them and the slab. Atoms count as bonded within 1.22 times the sum of their covalent radii plus 0.1 Å, and hollows of different stacking aren't told apart. Wavenumbers are with the slab held still, so by the reduced mass the stretch of a bond to one of its atoms is too low, by up to about half where that atom is much the lighter.", "search": "The learned potential PET-MAD relaxed 112 starts, which were made by docking it at random sites. It then tried 96 changes to the lowest. Another learned potential relaxed 144 more starts. DFT relaxed 5 of the proposed structures.", "known_errors": ["Against 9 binding energies of H, O and small molecules on Ru, Rh and Ir, derived from measurements, the mean absolute error was 0.33 eV (29% of the mean size) in rev-vdW-DF2, 0.49 (43%) in r²SCAN+rVV10, 0.33 (29%) in optB88-vdW and 0.29 (25%) in RPBE. In rev-vdW-DF2, all of them were too strong. RPBE's error is mostly that of NH₃ and two alkanes, which it binds too weakly or not at all. In rev-vdW-DF2, 7 differences between them of over 0.2 eV (0.61 on average) were 25% off, and 100% had the right sign. So rev-vdW-DF2 missed our pass mark (0.2 eV and 25%, with differences under 50% off and 85% right in sign). Trends between faces are barely tested. No measured case had a halogen, a precursor or a large ligand, or was on Mo or a compound.", "In all 26 whole reactions that were checked against tabulated enthalpies (of metal halides, carbonyls and RuO₄), all four methods put the way from the gaseous precursor to the film too far uphill, by a mean 1.6 to 1.9 eV a molecule (47% to 57% of the mean size). Their spread doesn't show this error, and how it's shared among the steps is unknown.", "A random 75 early fragments were searched again, about three times as hard and from another seed. In rev-vdW-DF2 that found a state over 0.1 eV lower (3% of a mean formation energy) in 6 of them, by at most 0.8 eV. The larger ones among them had had about 50 to 65 starts on PET-MAD, where later ones have 112."], "first_starts_that_became_something_else_on_PET-MAD": {"TiCp(NH)Cl2* + H*": 37, "TiCp(NH)Cl* + HCl*": 23, "Ti(NH2)CpCl2*": 16, "Ti(NH2)CpCl* + Cl*": 11, "others": 15}, "formation_energy_eV": {"reaction": "Ti(solid) + 5 CH4(g) + 2 HCl(g) + NH3(g) → Ti(HCl)Cp(NH)Cl* + 9 H2(g)", "r²SCAN+rVV10": 3.98, "optB88-vdW": 3.2, "RPBE": 5.41, "signs": "agree"}, "in_rev-vdW-DF2": {"bonded": "no bond to the slab", "bonds_to_the_slab_Å": "none, and the nearest contact is 2.74 Å", "own_bonds_Å": {"Ti1–C2": 2.4, "Ti1–C4": 2.37, "C2–C4": 1.42, "Ti1–C6": 2.39, "C4–C6": 1.42, "Ti1–C8": 2.42, "C6–C8": 1.42, "Ti1–C10": 2.46, "C2–C10": 1.43, "C8–C10": 1.43, "Ti1–Cl12": 2.55, "Cl12–H13": 1.46, "Ti1–Cl14": 2.44, "Ti1–N15": 1.69}, "bader_charge_e": -0.25, "bader_charges_e": {"Ti1": 1.76, "C2": -0.17, "C4": -0.15, "C6": -0.15, "C8": -0.17, "C10": -0.21, "Cl12": -0.47, "Cl14": -0.59, "N15": -1.12}, "work_function_eV": {"clean": 3.17, "with_it": 4.21}, "moment_of_the_cell_μB": 0.3, "largest_move_of_a_slab_atom_Å": 0.07, "wavenumbers_cm-1": "15 17 24 43 47 60 70 101 114 133 138 164 204 281 288 319 366 559 582 592 601 611 721 745 779 789 826 828 861 877 936 996 1000 1047 1054 1106 1245 1313 1338 1347 1412 1419 3096 3122 3126 3136 3147 3445", "structure_Å": "Ti1 0.00 0.00 4.92; C2 1.08 0.22 2.78; H3 2.17 0.10 2.77; C4 0.38 1.42 3.05; H5 0.81 2.39 3.24; C6 -1.02 1.11 3.06; H7 -1.82 1.81 3.27; C8 -1.16 -0.28 2.81; H9 -2.10 -0.83 2.81; C10 0.14 -0.84 2.60; H11 0.37 -1.90 2.54; Cl12 -1.29 -2.02 5.79; H13 0.16 -2.10 5.90; Cl14 1.78 -1.49 5.66; N15 -0.20 1.25 6.04; H16 -0.34 2.11 6.57"}, "doubts": ["Some of these results are doubtful; see the notes after them."], "notes_on_the_results": {"doubts": ["In DFT 3 of its 5 starts didn't stay whole, and the lowest of those became Ti(NH2)CpCl2*, so this minimum may be a high and short-lived one, whose energy is no guide to how strongly the face binds it."]}, "run_times": ["a search for a fragment's poses with the learned potential PET-MAD (112 atoms): 1,267 s on 16 vCPUs (Intel Xeon).", "relaxations with a learned potential, and not DFT (112 atoms): 36 s on one shared H100.", "rev-vdW-DF2 relaxation of a slab, 6 runs (96 to 112 atoms): 72 to 3,961 s each on 16 vCPUs (AMD EPYC, Intel Xeon).", "rev-vdW-DF2 single point on a slab, with a search for lower electronic states, 2 runs (96 atoms): 53 to 339 s each on 16 vCPUs (AMD EPYC, Intel Xeon).", "r²SCAN+rVV10 single point on a slab, with a search for lower electronic states (96 atoms): 141 s on 16 vCPUs (AMD EPYC).", "optB88-vdW single point on a slab, with a search for lower electronic states (96 atoms): 53 s on 16 vCPUs (AMD EPYC).", "RPBE single point on a slab, with a search for lower electronic states (96 atoms): 125 s on 16 vCPUs (Intel Xeon).", "rev-vdW-DF2 single point on a slab, with a search for lower electronic states (112 atoms): 413 s on 32 vCPUs (Intel Xeon).", "rev-vdW-DF2 force constants of an adsorbate by finite differences in the DFT code, 3 runs (112 atoms): 808 to 1,181 s each on 16 vCPUs (AMD EPYC).", "r²SCAN+rVV10 single point on a slab, with a search for lower electronic states (112 atoms): 844 s on 32 vCPUs (Intel Xeon).", "optB88-vdW single point on a slab, with a search for lower electronic states (112 atoms): 1,268 s on 32 vCPUs (Intel Xeon).", "RPBE single point on a slab, with a search for lower electronic states (112 atoms): 300 s on 32 vCPUs (Intel Xeon)."]}